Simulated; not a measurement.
{"formula": "ZnSc2F8", "space_group": "C2/m", "property": "band gap", "method": {"name": "HSE06, without phonons or spin–orbit coupling, but for the values that name the coupling", "program": "dft", "known_error": "In our tests on 19 halides to which it gave over 6 eV, HSE06 was 2 eV narrower than the measured gap on average."}, "notes": ["Coordinates of k are in the reciprocal axes of the conventional cell."], "structure": {"cell": {"a": 8.576, "b": 6.507, "c": 4.941, "beta": 104.93}, "sites": [["Zn", "2a", 0, 0, 0], ["Sc", "4i", 0.3203, 0, 0.5704], ["F", "4i", 0.155, 0, 0.7827], ["F", "4i", 0.435, 0, 0.249], ["F", "8j", 0.1481, 0.1958, 0.2894]], "relaxed_in": "r²SCAN", "starting_structure": "a calculated one from the Alexandria database"}, "values": {"band_gap_eV": 8.33, "gap_type": "indirect", "valence_top_at": "zone-boundary point k = (0, 0, 0.5)", "conduction_bottom_at": "zone-boundary point k = (1, 0, −0.5)", "least_direct_gap_eV": 8.49, "least_direct_gap_at": "zone-boundary point k = (1, 0, 0)", "band_gap_with_spin_orbit_eV": 8.32}, "ground_state": {"method": "r²SCAN", "program": "dft", "energy_above_hull_meV_per_atom": 35, "band_gap_eV": 6.22, "magnetic_order": "none"}, "notes_on_the_results": {"notes": ["The gap with spin–orbit coupling is HSE06's, less the 0.01 eV that the coupling takes from the gap in r²SCAN on this structure."]}, "run_times": {"this_property": ["HSE06 single point with band energies (11 atoms, 48 k-points, bands at 4 k-points): 18 s on 16 vCPUs (Intel Xeon).", "r²SCAN+SOC single point with band energies (11 atoms, 75 k-points, with a search for the band edges over many further k-points): 10 s on 16 vCPUs (AMD EPYC).", "Together these used 7.5 vCPU-minutes.", "Of these, the runs added for a study of the band edges with spin–orbit coupling (methods run: r²SCAN+SOC) used 2.7 vCPU-minutes.", "A calculation may also rest on runs that weren't added for it."]}}